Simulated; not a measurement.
{"formula": "LaCrTeO6", "space_group": "P-31c", "property": "thermal expansion", "method": {"name": "the quasi-harmonic approximation to first order (Grüneisen's relation), by finite displacements in r²SCAN+U", "program": "The DFT code for the forces and stresses, with our own scripts for the phonons and their sums", "known_error": "In our test of r²SCAN on 31 insulators without moments, mostly simple and all bonded in three dimensions, the mean coefficient near 300 K was typically 9% from the measured one, and nine in ten were within 20%, while the seven whose axes were compared, all uniaxial, were typically 1 × 10⁻⁶/K off along an axis and 4 at worst, which a crystal that expands more may exceed."}, "notes": ["The phonons are frozen waves at 2 special wavevectors, in supercells of up to 72 atoms, with the crystal pulled and pushed by up to 0.8%.", "The modes and the stiffness are kept as at 0 K, so above 300 K a real crystal's coefficient usually rises further than these do.", "The full quasi-harmonic approximation, which lets the crystal soften as it swells and here, as a simplification, takes each frequency as a straight line in the strain, tends to overshoot in insulators.", "The listed modes are at the volume of 0 K, and their Grüneisen parameters are for pressure from all sides. A single mode's is less sure than a group's, above all at a low frequency.", "Left out are defects, melting and other changes of phase, and any anharmonicity beyond the modes' shift with strain.", "The spins are held in their order of 0 K at every temperature, so the change of volume as that order is lost, as in Invar, is left out too, as is their heat capacity.", "Heat's excitation of an ion's low-lying d or f levels isn't calculated, so where such levels are unequally filled the axes can be far off.", "A mean coefficient is over the directions, and at one temperature unless a range is named. The bulk moduli are Reuss's bound. Those at 0 and 300 K are the static lattice's at those temperatures' volumes, so they have only the softening that comes from swelling. The modes are grouped by frequency, and their Grüneisen parameters are weighted by heat capacity. Those, the thermal pressures and any compliances are at the volume of 0 K with zero-point motion, and the mean coefficient is the thermal pressure over three times the modulus there.", "Wavevectors q are in the reciprocal axes of the conventional cell.", "The values leave out spin–orbit coupling.", "The remaining notes are on the crystal's structure and ground state.", "In our tests on oxides, the gap in r²SCAN with a U missed measured ones by 0.5 eV on average, and was about as often too wide as too narrow.", "r²SCAN+U can choose the wrong magnetic order, or give one to a crystal that really has none."], "caution": "Some of these results are doubtful; see the notes after them.", "values": {"mean_linear_expansion_at_300_K_1e-6_per_K": 3.6, "expansion_by_axis_at_300_K_1e-6_per_K": {"a": 4.5, "b": 4.5, "c": 1.7}, "thermal_pressure_by_axis_at_300_K_MPa_per_K": {"a": 1.9, "b": 1.9, "c": 1.2}, "compliances_at_0_K_per_TPa": {"S11 + S12": 3.57, "S13": -1.87, "S33": 7.46}, "mean_linear_expansion_by_temperature_1e-6_per_K": {"100 K": null, "200 K": 2.4, "300 K": 3.6, "400 K": 4.2, "500 K": 4.6, "700 K": 5.0, "1000 K": 5.2, "1300 K": 5.3}, "mean_linear_expansion_from_300_to_1000_K_1e-6_per_K": 4.8, "fully_quasi_harmonic_expansion_at_300_K_1e-6_per_K": 3.6, "mean_gruneisen_parameter_at_300_K": 0.66, "mean_frequency_by_third_of_the_modes_cm-1": {"lowest": 148, "middle": 380, "highest": 610}, "gruneisen_parameter_by_third_of_the_modes": {"lowest": 0.3, "middle": 0.8, "highest": 1.1}, "part_of_mean_expansion_by_third_of_the_modes_1e-6_per_K": {"lowest": 0.8, "middle": 1.5, "highest": 1.3}, "thermal_pressure_at_300_K_MPa_per_K": 1.5, "zero_point_swelling_percent_of_volume": 0.54, "volume_at_300_K_Å3_per_atom": 13.51, "density_at_300_K_g_per_cm3": 5.66, "static_bulk_modulus_GPa": 143, "bulk_modulus_at_0_K_GPa": 140, "bulk_modulus_at_300_K_GPa": 139, "heat_capacity_at_constant_pressure_at_300_K_J_per_K_mol_atoms": 18.6, "specific_heat_at_300_K_J_per_g_K": 0.403, "calculated_wavevectors": [{"at": "q = (1/4, 0, 0)", "percent_of_zone": 50.0, "modes_as_cm-1_and_gruneisen_parameter": [[41, -3.2], [64, -0.4], [72, 1.2], [94, 1.8], [100, 0.5], [107, 1.2], [111, 1.2], [119, 0.7], [128, 0.9], [133, 0.1], [150, 1.1], [168, 2.2], [189, -0.08], [198, 0.32], [219, -0.52], [233, -0.17], [238, -0.03], [242, 0.18], [273, 1.38], [291, 1.18], [297, -0.03], [313, 0.18], [322, 0.29], [328, 0.5], [331, 0.64], [341, 0.66], [363, 0.39], [372, 0.69], [374, 0.35], [376, 0.68], [466, 1.45], [472, 1.42], [476, 1.22], [486, 1.26], [489, 1.15], [491, 1.26], [510, 1.28], [515, 1.17], [527, 1.17], [537, 1.13], [572, 1.07], [576, 1.06], [584, 1.06], [599, 1.1], [599, 0.99], [604, 0.96], [614, 1.14], [637, 1.06], [655, 1.09], [655, 1.08], [696, 0.96], [697, 0.96], [707, 0.99], [708, 1.01]]}, {"at": "q = (1/4, 1/4, 0)", "percent_of_zone": 50.0, "modes_as_cm-1_and_gruneisen_parameter": [[74, -0.6], [81, -0.2], [84, -0.9], [92, 0.5], [109, 0.2], [110, 1.3], [124, -0.4], [124, -0.2], [126, 0.3], [129, 1.1], [163, -0.1], [165, 0.6], [193, 1.4], [194, 1.29], [221, 0.14], [225, 0.18], [251, -0.02], [258, 0.4], [268, 1.21], [276, 1.03], [282, 0.08], [294, 0.26], [309, 0.82], [310, 0.98], [342, 0.41], [346, 0.51], [353, 0.44], [358, 0.39], [377, 0.52], [384, 0.57], [474, 1.46], [475, 1.44], [481, 1.34], [486, 1.22], [489, 1.17], [498, 1.13], [506, 1.14], [506, 1.11], [526, 1.29], [532, 1.25], [580, 1.02], [589, 1.08], [590, 1.0], [598, 1.12], [611, 1.04], [613, 1.04], [616, 0.95], [616, 0.99], [653, 1.07], [656, 1.06], [692, 0.94], [692, 0.94], [698, 1.06], [699, 1.05]]}]}, "structure": {"cell": {"a": 5.173, "c": 10.422}, "sites": [["La", "2b", 0, 0, 0], ["Cr", "2c", "1/3", "2/3", 0.25], ["Te", "2d", "2/3", "1/3", 0.25], ["O", "12i", 0.0089, 0.3757, 0.6462]], "relaxed_in": "r²SCAN+U (U = 1 eV on Cr)", "starting_structure": "a calculated one from the Materials Project"}, "ground_state": {"method": "r²SCAN+U", "program": "dft", "energy_above_hull_meV_per_atom": 0, "magnetic_order": "antiferromagnetic"}, "notes_on_the_results": {"notes": ["As a check, a set that samples the zone more coarsely (one special wavevector, in a supercell of 72 atoms) gives a mean coefficient of 3.4 × 10⁻⁶/K and a mean Grüneisen parameter of 0.63, both at 300 K. Along an axis the two sets' coefficients differ by up to 0.6 × 10⁻⁶/K. Both sets were chosen by the learned potential PET-OMat, which gives 5.6 × 10⁻⁶/K for the mean coefficient at 300 K, on a structure that the potential relaxed and DFT didn't.", "At 100 K these wavevectors give a mean coefficient of 0.8 × 10⁻⁶/K, which may be far off and isn't counted as a result, since they stand poorly for the lowest modes.", "In the coarser set of wavevectors, the Grüneisen parameters of the groups of modes differ by up to 0.09, and their mean frequencies by up to 2%.", "Modes with a negative Grüneisen parameter cancel 11% of what the rest adds to the mean coefficient. In the coarser set that share is 12%.", "In DFT the crystal has no imaginary mode at the wavevectors that were calculated for these numbers, near the volume that zero-point motion gives it. It is stable throughout the zone in the learned potential PET-OMat, on a structure that the potential relaxed and DFT didn't.", "A separate calculation of its harmonic spectrum, by frozen waves, found no imaginary mode at its own wavevectors."]}, "run_times": {"this_property": ["The learned potential PET-OMat, relaxation, and quasi-harmonic phonons in supercells (18-atom unit cell): 2.3 min on 4 vCPUs (Intel Xeon).", "r²SCAN+U single point, 208 runs (spin-polarised): from 13 s (36 atoms, 54 k-points) to 2.5 min (72 atoms, 3×3×3 k-mesh) on 16 vCPUs, summing to 4.6 h.", "Together these used 74 vCPU-hours."]}}